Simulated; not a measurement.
{"formula": "KGdTeSe", "space_group": "R3m", "property": "effective masses", "method": {"name": "r²SCAN+rVV10 without spin–orbit coupling or phonons, as the bare bands' conductivity masses, averaged over each edge's carriers at 300 K", "program": "The DFT code and BoltzTraP2 26.3.1", "known_error": "We have no test on magnets, whose masses depend strongly on the functional."}, "notes": ["A carrier's mass is the harmonic mean over directions.", "The distance to the next band is the least at one k-point, among the states within 0.1 eV of the edge.", "The masses are averaged over magnetic domains.", "Spin–orbit coupling on its heavy atoms can change the masses markedly.", "The moments are held in their order, which a real crystal may have lost at 300 K. Another order, even of nearly the same energy, can halve or double a heavy mass.", "The remaining notes are on the crystal's structure and ground state.", "The gap in r²SCAN+rVV10 is typically 20 to 30% too narrow, by our tests.", "With spin–orbit coupling a gap in r²SCAN+rVV10 is usually too narrow, so it needn't be nearer the real one than the gap without.", "r²SCAN+rVV10 can choose the wrong magnetic order, or give one to a crystal that really has none."], "structure": {"cell": {"a": 4.352, "c": 23.537}, "sites": [["K", "3a", 0, 0, 0], ["Gd", "3a", 0, 0, 0.4893], ["Te", "3a", 0, 0, 0.233], ["Se", "3a", 0, 0, 0.7588]], "relaxed_in": "r²SCAN+rVV10", "starting_structure": "a calculated one from the Open Quantum Materials Database"}, "values": {"electron_mass_mₑ": 0.66, "electron_masses_by_direction_mₑ": {"in the ab plane": 0.59, "along c": 0.89}, "electron_density_of_states_mass_mₑ": 1.2, "effective_density_of_conduction_states_at_300_K_per_cm3": 3.2e+19, "distance_to_the_next_conduction_band_of_its_spin_eV": 0.21, "hole_mass_mₑ": 0.71, "hole_masses_by_direction_mₑ": {"in the ab plane": 0.51, "along c": 3.4}, "hole_density_of_states_mass_mₑ": 1.3, "effective_density_of_valence_states_at_300_K_per_cm3": 3.8e+19, "distance_to_the_next_valence_band_of_its_spin_eV": 0.0}, "ground_state": {"method": "r²SCAN+rVV10", "program": "dft", "energy_above_hull_meV_per_atom": 13, "magnetic_order": "antiferromagnetic"}, "notes_on_the_results": {"notes": ["Two bands of one spin meet at the valence top, to within 5 meV.", "The magnetic cell is twice as large as the crystal's primitive cell. That folds the bands, so the next band can be the same one, brought from another wavevector."]}, "run_times": {"this_property": ["r²SCAN+rVV10 single point with band energies, 6 runs (8 atoms, 196 k-points, spin-polarised): from 14 s (bands at 16 k-points) to 37 s (bands at 264 k-points) on 16 vCPUs, summing to 2.7 min.", "BoltzTraP2, band interpolation and Boltzmann transport (8 atoms, 18 bands, 580 irreducible k-points): 51 s on 4 vCPUs (Intel Xeon).", "Together these used 47 vCPU-minutes."]}}